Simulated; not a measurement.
{"material": "Pm-3m ScAl₃(110) on Pnma TiB(101)", "family": "joints between two conductors", "design": {"substrate": "TiB", "film": "ScAl3", "fit": 1}, "method": "One abrupt interface between two stoichiometric slabs in vacuum, at 0 K, with the film strained to the substrate. Indices are on the axes of each space group's standard setting. Each crystal was relaxed beforehand in r²SCAN+rVV10 in VASP. The learned potential PET-MAD ranked its faces and endings, and with D3 chose the arrangement, and but for magnetic metals and some other magnets set the film's thinning and inner displacements and each slab's far face, which DFT holds as they are. r²SCAN+rVV10 in our DFT code (PAW, 480 eV, dipole correction) relaxed up to 6 Å on each side of the interface, and the same atoms of each slab alone, for up to three pairs of endings. The values are those of the pair with the highest work of separation less the cost of its two cuts, which is the potential's less what the bare slabs gain in DFT.", "check_against_measurements": {"summary": "The works were compared with published values for 30 pairs. The 6 pairs of solid elements, whose values rest on estimated surface energies, were 0.27 J/m² off (root mean square), but the 24 of a metal on a carbide, nitride or boride, mostly measured as liquid drops and then raised by 28% (the median by which the solid metals' calculated surface energies exceed their liquids' measured surface tensions), were 1.3 J/m² too high on average, and their differences hardly beat predicting none (1.15 against 1.26 J/m²). The work functions of 41 faces, nearly all of elements, were 0.31 eV off, and 0.11 eV too low on average. Works between other compounds, and the distance, are unchecked. About a fifth of the library was added after this comparison: most of its magnets, ordered alloys and semimetals, every crystal of over 24 atoms, and those with Pr, Nd or a noble gas.", "properties": {"work of separation": {"bar": "missed, with an error in a change of 1.18 J/m², against a bar of 0.45 and 1.44 for predicting no change", "least_change_taken_as_resolved": "1.45 J/m²"}, "contact potential": {"bar": "missed, with an error in a change of 0.41 eV, against a bar of 0.30 and 0.82 for predicting no change", "least_change_taken_as_resolved": "0.45 eV"}}}, "warnings": ["Nothing tests whether the two crystals would react, or whether this interface could be grown. Other faces, endings or oxygen contents can give very different values."], "caution": "Some of these results are doubtful; see the notes after them.", "substrate": {"formula": "TiB", "space_group": "Pnma", "lattice_lengths_A": [6.101, 3.047, 4.554], "face": "(101)", "cells_in_the_ending": 1, "outer_planes_before_relaxing": "Ti, TiB at 1.0 Å, B at 1.4 Å, B₂ at 2.0 Å", "bare_work_function_eV": 3.24}, "film": {"formula": "ScAl3", "space_group": "Pm-3m", "lattice_lengths_A": [4.079, 4.079, 4.079], "face": "(110)", "cells_in_the_ending": 1, "outer_planes_before_relaxing": "Al₂, ScAl at 1.4 Å, Al₂ at 2.9 Å", "note": "The lattice lengths are the unstrained crystal's, and the bare levels the strained film's.", "bare_work_function_eV": 4.1}, "fit": "4 cells of ScAl₃(110) on 4 of TiB(101), with [001] along [1-1-1], in 92.8 Å² and 192 atoms; the film is strained by +1.5% and −2.9% in the plane and +0.5% along its normal", "values": {"work_of_separation_J_per_m2": 3.5, "shortest_distance_across_A": 2.16, "contact_potential_eV": 0.86}, "standard_errors": {"work_of_separation_J_per_m2": 0.1, "contact_potential_eV": 0.67, "shortest_distance_across_A": 0.01}, "definitions": {"work_of_separation_J_per_m2": "The energy to part the interface into two relaxed slabs, with the film still strained.", "shortest_distance_across_A": "The shortest distance between an atom of the substrate and one of the film.", "contact_potential_eV": "The film's work function less the substrate's, on the bare faces that join.", "standard_errors": "Rough allowances for tied endings, a field in a slab, charge in r²SCAN's bands or a semimetal's gap on the k-mesh. They aren't statistical, and leave out the method's own error."}, "search": ["the learned potential PET-MAD, with D3's dispersion, relaxed 48 placings of 6 pairs of endings, and has a work of separation of 3.83 J/m² for this one", "TiB ends, before relaxing and in one cell of its face, in Ti, TiB at 1.0 Å, B at 1.4 Å, B₂ at 2.0 Å", "ScAl₃ ends, before relaxing and in one cell of its face, in Al₂, ScAl at 1.4 Å, Al₂ at 2.9 Å"], "other_endings": ["in the same DFT with TiB ending in TiB, B at 0.5 Å, B₂ at 1.1 Å, Ti at 1.5 Å and ScAl₃ ending in ScAl, Al₂ at 1.4 Å, ScAl at 2.9 Å, which ranks 0.06 J/m² behind: contact potential −0.48 eV and work of separation 3.30 J/m² (its joined cell's furthest atom, of Al, moved 2.70 Å; less sure, for a rearranged joined cell)", "in the same DFT with ScAl₃ ending in ScAl, Al₂ at 1.4 Å, ScAl at 2.9 Å, which ranks 0.19 J/m² behind: contact potential +0.36 eV and work of separation 3.31 J/m² (its joined cell's furthest atom, of Al, moved 2.45 Å; less sure, for a rearranged joined cell)", "another pair of endings ties with the first, in this ranking or in the potential's alone, so its values could have come first"], "bonding": "shortest distance across 2.16 Å (Al–B, the film's atom first); contacts within 1.17 times their covalent radii and 0.7 Å of both atoms' shortest: Al–B 12.9 per nm² at 2.16–2.37 Å, Al–Ti 35.6 per nm² at 2.60–3.11 Å, Sc–Ti 3.2 per nm² at 3.12–3.30 Å", "structure": {"cell_A": [[3.047, 7.613, 0.0], [-9.142, 7.613, 0.0], [0.0, 0.0, 40.32]], "symbols": "Ti Ti B B B B Ti Ti Ti Ti B B B B Ti Ti Ti Ti B B B B Ti Ti Ti Ti B B B B Ti Ti Ti Ti B B B B Ti Ti Ti Ti B B B B Ti Ti Ti Ti B B B B Ti Ti Ti Ti B B B B Ti Ti Ti Ti B B B B Ti Ti Ti Ti B B B B Ti Ti Ti Ti B B B B Ti Ti Ti Ti B B B B Ti Ti Ti Ti B B B B Ti Ti Ti Ti B B B B Ti Ti Ti Ti B B B B Ti Ti Ti Ti B B B B Ti Ti Sc Al Al Al Sc Al Al Al Sc Al Al Al Sc Al Al Al Sc Al Al Al Sc Al Al Al Sc Al Al Al Sc Al Al Al Sc Al Al Al Sc Al Al Al Sc Al Al Al Sc Al Al Al Sc Al Al Al Sc Al Al Al Sc Al Al Al Sc Al Al Al", "substrate_atoms": 128, "positions_from_the_learned_potential_A": [[-3.82, 8.32, 7.44], [-3.81, 11.45, 8.26], [-5.34, 9.68, 8.46], [-6.86, 6.2, 8.7], [-5.34, 13.03, 8.99], [-3.81, 9.44, 9.4], [-5.33, 7.66, 9.66], [-5.33, 10.81, 10.54], [-3.81, 13.19, 10.93], [-3.81, 8.71, 11.84], [-5.33, 14.55, 12.07], [-3.81, 11.03, 12.3], [-5.33, 10.2, 12.79], [-6.86, 6.68, 13.01], [-5.33, 12.53, 13.27], [-5.33, 8.05, 14.16], [-3.81, 10.45, 14.57], [-6.86, 5.98, 15.46], [-5.33, 11.82, 15.71], [-3.81, 8.31, 15.93], [-8.38, 7.47, 16.44], [-3.81, 11.57, 16.66], [-5.33, 9.8, 16.92], [-5.34, 12.93, 17.79], [-3.81, 7.71, 18.2], [-3.82, 10.84, 19.12], [-5.34, 9.05, 19.38], [-3.82, 13.19, 19.5], [-5.36, 12.35, 20.02], [-3.81, 8.8, 20.27], [-8.4, 7.05, 20.61], [-5.35, 10.13, 21.48], [-0.77, 8.32, 7.44], [-3.81, 3.84, 8.26], [-2.29, 9.68, 8.46], [-3.81, 6.2, 8.7], [-5.34, 5.42, 8.99], [-0.76, 9.44, 9.4], [-2.29, 7.66, 9.66], [-2.29, 10.81, 10.54], [-3.81, 5.58, 10.93], [-0.76, 8.71, 11.84], [-5.33, 6.93, 12.07], [-3.81, 3.42, 12.3], [-2.29, 10.2, 12.79], [-3.81, 6.68, 13.01], [-5.33, 4.91, 13.27], [-2.29, 8.05, 14.16], [-0.76, 10.45, 14.57], [-3.81, 5.98, 15.46], [-2.29, 11.82, 15.71], [-0.76, 8.31, 15.93], [-5.33, 7.47, 16.44], [-3.81, 3.95, 16.65], [-2.29, 9.8, 16.91], [-5.33, 5.32, 17.78], [-0.76, 7.72, 18.21], [-3.82, 3.25, 19.07], [-2.29, 9.09, 19.36], [-3.81, 5.53, 19.57], [-5.33, 4.72, 20.01], [-0.77, 8.9, 20.25], [-5.36, 6.97, 20.51], [-2.4, 10.2, 21.51], [-6.86, 8.32, 7.44], [-6.86, 11.45, 8.26], [0.76, 2.07, 8.46], [2.28, 6.2, 8.7], [0.76, 5.42, 8.99], [-6.86, 9.44, 9.4], [-8.38, 7.66, 9.66], [0.76, 3.2, 10.54], [-6.86, 13.19, 10.93], [-6.86, 8.71, 11.84], [0.76, 6.93, 12.07], [-6.86, 11.03, 12.3], [0.76, 2.58, 12.79], [2.29, 6.68, 13.01], [0.76, 4.91, 13.27], [-8.38, 8.05, 14.16], [-6.86, 10.45, 14.57], [2.29, 5.98, 15.46], [0.76, 4.21, 15.71], [-6.86, 8.31, 15.93], [0.76, 7.48, 16.44], [-6.86, 11.56, 16.66], [0.77, 2.19, 16.91], [0.78, 5.32, 17.78], [-6.86, 7.7, 18.22], [-6.85, 10.84, 19.11], [-8.38, 9.08, 19.37], [-6.85, 13.21, 19.53], [0.79, 4.74, 19.98], [-6.86, 8.81, 20.29], [0.8, 7.08, 20.54], [0.78, 2.59, 21.41], [-0.77, 0.71, 7.44], [-0.76, 3.84, 8.26], [-2.29, 2.07, 8.46], [-0.76, 6.2, 8.7], [-2.29, 5.42, 8.99], [-0.76, 1.83, 9.4], [0.76, 7.66, 9.66], [-2.29, 3.2, 10.54], [-0.76, 5.58, 10.93], [-0.76, 1.1, 11.84], [-2.29, 6.93, 12.07], [-0.76, 3.42, 12.3], [-2.29, 2.58, 12.79], [-0.76, 6.68, 13.01], [-2.29, 4.91, 13.27], [0.76, 8.05, 14.16], [-0.76, 2.84, 14.57], [-0.76, 5.98, 15.46], [-2.29, 4.21, 15.71], [-0.76, 0.7, 15.93], [-2.28, 7.48, 16.44], [-0.76, 3.96, 16.65], [-2.28, 2.19, 16.91], [-2.28, 5.33, 17.77], [2.29, 7.73, 18.22], [-0.75, 3.26, 19.08], [0.77, 9.12, 19.36], [-0.74, 5.6, 19.48], [-2.27, 4.76, 20.0], [-0.76, 1.26, 20.28], [-2.25, 7.01, 20.48], [-2.26, 2.77, 21.39], [-3.52, 4.35, 32.88], [-0.85, 3.4, 32.83], [0.11, 9.57, 31.46], [-0.28, 1.03, 31.46], [-0.85, 3.4, 29.9], [-3.51, 4.35, 29.98], [-0.27, 1.01, 28.52], [0.1, 9.59, 28.52], [-3.51, 4.33, 27.02], [-0.86, 3.34, 27.03], [0.17, 9.45, 25.64], [-0.32, 0.94, 25.46], [-0.91, 3.43, 24.15], [-2.67, 5.64, 23.18], [-0.73, 0.82, 22.62], [-3.84, 3.32, 23.67], [-1.99, 8.16, 32.88], [0.68, 7.2, 32.83], [-1.41, 5.77, 31.46], [1.24, 4.83, 31.46], [0.68, 7.2, 29.9], [-1.99, 8.16, 29.98], [1.25, 4.82, 28.52], [-1.42, 5.78, 28.52], [-2.0, 8.17, 27.15], [0.67, 7.17, 27.03], [-1.43, 5.76, 25.71], [1.22, 4.76, 25.72], [0.58, 6.81, 24.1], [-2.07, 8.27, 24.37], [-0.65, 4.97, 21.61], [-0.66, 8.38, 22.34], [-5.8, 13.87, 32.88], [-6.18, 5.3, 32.83], [-5.22, 11.48, 31.46], [-2.56, 10.54, 31.46], [-6.18, 5.3, 29.9], [-5.8, 13.86, 29.98], [-2.56, 10.53, 28.52], [-5.23, 11.49, 28.52], [-5.8, 13.9, 27.06], [-6.15, 5.36, 27.02], [-5.18, 11.64, 25.58], [-2.6, 10.6, 25.69], [-5.9, 5.4, 24.09], [-5.66, 13.84, 23.89], [-3.87, 12.48, 21.59], [-6.9, 12.52, 21.71], [-7.32, 10.06, 32.88], [-4.66, 9.11, 32.83], [-6.75, 7.67, 31.46], [-4.09, 6.74, 31.46], [-4.66, 9.11, 29.9], [-7.32, 10.06, 29.98], [-4.08, 6.72, 28.52], [-6.76, 7.68, 28.52], [-7.32, 10.03, 27.01], [-4.67, 9.12, 27.12], [-6.79, 7.69, 25.52], [-4.03, 6.79, 25.63], [-4.75, 9.27, 24.39], [-7.2, 10.51, 23.88], [-3.78, 7.92, 22.37], [-6.82, 8.04, 22.66]], "relaxed_positions_A": [[-3.82, 8.32, 7.44], [-3.81, 11.45, 8.26], [-5.34, 9.68, 8.46], [-6.86, 6.2, 8.7], [-5.34, 13.03, 8.99], [-3.81, 9.44, 9.4], [-5.33, 7.66, 9.66], [-5.33, 10.81, 10.54], [-3.81, 13.19, 10.93], [-3.81, 8.71, 11.84], [-5.33, 14.55, 12.07], [-3.81, 11.03, 12.3], [-5.33, 10.2, 12.79], [-6.86, 6.68, 13.01], [-5.33, 12.53, 13.27], [-5.33, 8.05, 14.16], [-3.81, 10.45, 14.57], [-6.86, 5.98, 15.46], [-5.33, 11.82, 15.71], [-3.81, 8.31, 15.93], [-8.38, 7.47, 16.44], [-3.81, 11.57, 16.66], [-5.33, 9.8, 16.92], [-5.34, 12.95, 17.79], [-3.81, 7.72, 18.22], [-3.82, 10.87, 19.12], [-5.33, 9.08, 19.4], [-3.82, 13.23, 19.49], [-5.35, 12.39, 20.01], [-3.8, 8.85, 20.27], [-8.39, 7.07, 20.61], [-5.34, 10.17, 21.52], [-0.77, 8.32, 7.44], [-3.81, 3.84, 8.26], [-2.29, 9.68, 8.46], [-3.81, 6.2, 8.7], [-5.34, 5.42, 8.99], [-0.76, 9.44, 9.4], [-2.29, 7.66, 9.66], [-2.29, 10.81, 10.54], [-3.81, 5.58, 10.93], [-0.76, 8.71, 11.84], [-5.33, 6.93, 12.07], [-3.81, 3.42, 12.3], [-2.29, 10.2, 12.79], [-3.81, 6.68, 13.01], [-5.33, 4.91, 13.27], [-2.29, 8.05, 14.16], [-0.76, 10.45, 14.57], [-3.81, 5.98, 15.46], [-2.29, 11.82, 15.71], [-0.76, 8.31, 15.93], [-5.33, 7.47, 16.44], [-3.81, 3.96, 16.66], [-2.29, 9.8, 16.91], [-5.33, 5.33, 17.78], [-0.75, 7.74, 18.22], [-3.81, 3.26, 19.09], [-2.29, 9.12, 19.36], [-3.8, 5.56, 19.57], [-5.33, 4.75, 19.99], [-0.76, 8.91, 20.25], [-5.34, 7.0, 20.53], [-2.36, 10.3, 21.48], [-6.86, 8.32, 7.44], [-6.86, 11.45, 8.26], [0.76, 2.07, 8.46], [2.28, 6.2, 8.7], [0.76, 5.42, 8.99], [-6.86, 9.44, 9.4], [-8.38, 7.66, 9.66], [0.76, 3.2, 10.54], [-6.86, 13.19, 10.93], [-6.86, 8.71, 11.84], [0.76, 6.93, 12.07], [-6.86, 11.03, 12.3], [0.76, 2.58, 12.79], [2.29, 6.68, 13.01], [0.76, 4.91, 13.27], [-8.38, 8.05, 14.16], [-6.86, 10.45, 14.57], [2.29, 5.98, 15.46], [0.76, 4.21, 15.71], [-6.86, 8.31, 15.93], [0.76, 7.48, 16.44], [-6.86, 11.57, 16.66], [0.77, 2.19, 16.92], [0.78, 5.34, 17.79], [-6.85, 7.72, 18.23], [-6.85, 10.86, 19.14], [-8.37, 9.09, 19.4], [-6.85, 13.24, 19.54], [0.78, 4.77, 20.0], [-6.85, 8.83, 20.31], [0.78, 7.09, 20.57], [0.77, 2.62, 21.44], [-0.77, 0.71, 7.44], [-0.76, 3.84, 8.26], [-2.29, 2.07, 8.46], [-0.76, 6.2, 8.7], [-2.29, 5.42, 8.99], [-0.76, 1.83, 9.4], [0.76, 7.66, 9.66], [-2.29, 3.2, 10.54], [-0.76, 5.58, 10.93], [-0.76, 1.1, 11.84], [-2.29, 6.93, 12.07], [-0.76, 3.42, 12.3], [-2.29, 2.58, 12.79], [-0.76, 6.68, 13.01], [-2.29, 4.91, 13.27], [0.76, 8.05, 14.16], [-0.76, 2.84, 14.57], [-0.76, 5.98, 15.46], [-2.29, 4.21, 15.71], [-0.76, 0.7, 15.93], [-2.28, 7.48, 16.44], [-0.76, 3.96, 16.66], [-2.28, 2.19, 16.91], [-2.29, 5.34, 17.79], [2.29, 7.74, 18.23], [-0.75, 3.27, 19.11], [0.77, 9.13, 19.38], [-0.74, 5.62, 19.5], [-2.27, 4.77, 20.01], [-0.76, 1.27, 20.3], [-2.25, 7.04, 20.48], [-2.26, 2.77, 21.42], [-3.55, 4.31, 32.96], [-0.88, 3.36, 32.9], [0.07, 9.54, 31.53], [-0.31, 0.99, 31.53], [-0.88, 3.36, 29.97], [-3.55, 4.31, 30.05], [-0.3, 0.98, 28.59], [0.06, 9.55, 28.59], [-3.55, 4.29, 27.08], [-0.89, 3.33, 27.08], [0.14, 9.44, 25.71], [-0.35, 0.92, 25.51], [-0.93, 3.42, 24.16], [-2.91, 5.61, 23.03], [-0.71, 0.82, 22.62], [-3.87, 3.29, 23.75], [-2.03, 8.12, 32.96], [0.64, 7.17, 32.9], [-1.45, 5.73, 31.53], [1.21, 4.8, 31.53], [0.64, 7.17, 29.97], [-2.02, 8.12, 30.05], [1.22, 4.78, 28.59], [-1.46, 5.74, 28.59], [-2.04, 8.13, 27.2], [0.64, 7.14, 27.09], [-1.5, 5.73, 25.7], [1.18, 4.76, 25.73], [0.55, 6.87, 24.13], [-2.08, 8.18, 24.42], [-0.67, 4.98, 21.65], [-0.71, 8.39, 22.35], [-5.83, 13.83, 32.96], [-6.21, 5.26, 32.9], [-5.26, 11.44, 31.53], [-2.6, 10.51, 31.53], [-6.22, 5.26, 29.97], [-5.83, 13.83, 30.05], [-2.59, 10.49, 28.59], [-5.27, 11.45, 28.59], [-5.83, 13.86, 27.11], [-6.19, 5.32, 27.07], [-5.23, 11.58, 25.62], [-2.63, 10.54, 25.74], [-6.0, 5.31, 24.13], [-5.72, 13.85, 23.95], [-3.86, 12.52, 21.57], [-6.9, 12.53, 21.73], [-7.36, 10.02, 32.96], [-4.69, 9.07, 32.9], [-6.78, 7.64, 31.53], [-4.12, 6.7, 31.53], [-4.69, 9.07, 29.97], [-7.36, 10.02, 30.05], [-4.11, 6.69, 28.59], [-6.79, 7.65, 28.59], [-7.35, 10.01, 27.05], [-4.71, 9.08, 27.18], [-6.82, 7.66, 25.55], [-4.09, 6.73, 25.68], [-4.76, 9.19, 24.46], [-7.24, 10.42, 23.96], [-3.74, 8.06, 22.35], [-6.82, 8.03, 22.67]], "largest_force_eV_per_A": 0.018}, "notes_on_the_results": {"warnings": ["The joined cell has rearranged, moving an atom of Al in ScAl₃ by 2.8 Å, and another search could end elsewhere."]}, "run_times": ["structure search with the learned potential PET-MAD and D3 (192 atoms): 470 s on 16 vCPUs (AMD EPYC).", "r²SCAN+rVV10 relaxation of a slab in our DFT code, 6 runs (64 to 192 atoms): 49 to 1,665 s each on 16 vCPUs (AMD EPYC, Intel Xeon).", "r²SCAN+rVV10 single point of a slab in our DFT code, 6 runs (64 to 192 atoms): 33 to 594 s each on 16 vCPUs (AMD EPYC, Intel Xeon).", "r²SCAN+rVV10 relaxation of a slab in our DFT code (128 atoms): 1,670 s on 16 vCPUs (Intel Xeon).", "r²SCAN+rVV10 single point of a slab in our DFT code (128 atoms): 568 s on 16 vCPUs (Intel Xeon)."]}